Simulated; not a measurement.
{"formula": "NbNi4Al5", "space_group": "P4/mmm", "property": "orbital make-up of the electronic states", "method": {"name": "r²SCAN, with Löwdin's projections of the states", "program": "our DFT code", "known_error": "In our tests on 61 crystals, our DFT code and VASP agreed within 0.05 eV on a centre and 1 point on a share nine times in ten, but another choice of orbitals often changes a share by 10 to 60% of itself, and typically moves a centre by 0.1 eV, or by 0.3 for an early metal's d and 0.7 for a metal's p."}, "notes": ["Our DFT code projects the states on free atoms' orbitals, made orthogonal by Löwdin's method, and our own script averages over energy, so counts and shares are approximate.", "A shell's centre is the mean energy of the middle 80% of its filled states, over all its element's atoms, and its marks are the means around their 10% and 90% points. Its count includes its share of the bonds, so a formally empty shell has one too.", "Energies are from the Fermi level, and states are counted down to −12 eV, or −17 for Nb 4d and Al 3p. A shell may have gaps between its marks, so its centre is a mean and needn't be a level. Weight in a distant band can pull a mark far out, and the centre too.", "Densities of states are of both spins, and are converged to about 5%, except beside narrow peaks and in dips. Those at the Fermi level are averaged over about 0.1 eV, so beside a steep edge they take in its tail.", "The rest of the states lies in shells that aren't named, such as most elements' outer s, or in no orbital, as between the atoms. Most metals' empty p shells aren't projected on, so their neighbours' counts and shares take in part of that weight."], "values": {"filled_shells": {"Nb 4d": {"electrons_per_atom": 4.4, "centre_eV": -2.3, "lower_mark_eV": -5.0, "upper_mark_eV": -0.6}, "Ni 3d": {"electrons_per_atom": 9.0, "centre_eV": -2.41, "lower_mark_eV": -4.1, "upper_mark_eV": -1.1}, "Al 3p": {"electrons_per_atom": 2.3, "centre_eV": -4.36, "lower_mark_eV": -8.3, "upper_mark_eV": -1.2}}, "states_at_the_fermi_level_per_eV_per_atom": 0.37, "mean_states_per_eV_per_atom_in_ranges_from_the_fermi_level": {"−1.5 to 0 eV": 0.52, "−0.3 to 0 eV": 0.41, "0 to 0.3 eV": 0.37, "0 to 1.5 eV": 0.32}, "shares_at_the_fermi_level_percent": {"Ni 3d": 45, "Al 3p": 26, "Nb 4d": 18, "the rest": 11}, "states_at_the_fermi_level_per_eV_per_atom_of_its_element": {"Nb 4d": 0.66, "Ni 3d": 0.41, "Al 3p": 0.19}}, "structure": {"cell": {"a": 2.864, "c": 15.481}, "sites": [["Nb", "1a", 0, 0, 0], ["Ni", "2g", 0, 0, 0.2223], ["Ni", "2g", 0, 0, 0.4079], ["Al", "1d", 0.5, 0.5, 0.5], ["Al", "2h", 0.5, 0.5, 0.1313], ["Al", "2h", 0.5, 0.5, 0.3149]], "relaxed_in": "r²SCAN", "starting_structure": "a calculated one from the Alexandria database"}, "ground_state": {"method": "r²SCAN", "program": "our DFT code", "energy_above_hull_meV_per_atom": 25, "magnetic_order": "none"}, "notes_on_the_results": {"notes": ["Within 1.5 eV of the Fermi level the density of states, per eV and atom and averaged over about 0.1 eV, is highest (0.77) at −0.55 eV. It stays above half of that from −0.88 to −0.12 eV. Within 1.5 eV of the Fermi level it is lowest (0.23) at +0.85 eV."]}, "run_times": {"this_property": ["Our DFT code, r²SCAN single point with density of states (10 atoms, 432 k-points, 2,645-point k-mesh for the density of states): 15 s on 16 vCPUs (AMD EPYC)."]}}